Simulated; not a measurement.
{"formula": "SrAu(SeO3)2", "space_group": "C2/c", "property": "magnetic ground state among collinear orders", "method": {"name": "r²SCAN", "program": "dft", "known_error": "On insulators without a U in our tests, it told rightly whether a magnet has a net moment or is an antiferromagnet in 124 of 135, missed measured ordered moments by 0.4 μB on average, and gave an order to 9 of 22 that really have none. Its competing phases and elements may have used any of our builds. Put on one zero, their energies agreed within 0.13 meV per atom in nine of ten, but about one magnetic run in fifty ended in another state."}, "notes": ["The moments are spins alone, and a site's is that within a sphere whose radius is about 0.4 of its atom's shortest bond.", "A label such as O1 counts that element's sites, in the structure's order.", "The values with spin–orbit coupling rest on a further run, with no atom moved and the spins started along c. All the others leave it out."], "caution": "Some of these results are doubtful; see the notes after them.", "values": {"magnetic_order": "antiferromagnetic", "kind_of_order_is_decided_in_this_method": true, "net_moment_μB_per_formula_unit": 0.0, "site_moments_μB": {"Au": [0.47, -0.47], "O1": [0.08, -0.08], "O2": [0.11, -0.11]}, "with_spin_orbit": {"sizes_of_spin_moments_μB": {"Au": 0.46}}, "without_it_on_the_same_k_points": {"sizes_of_spin_moments_μB": {"Au": 0.47}}, "list_of_orders": [{"order": "spins opposed in half of the Au–Au pairs at 4.81 Å and half at 7.79 Å", "energy_meV_per_magnetic_atom": -16.0}, {"order": "the ground state's order (spins opposed in half of the Au–Au pairs at 4.81 Å and all at 7.79 Å)", "energy_meV_per_magnetic_atom": -15.9}, {"order": "spins opposed in half of the Au–Au pairs at 4.81 Å and none at 7.79 Å", "energy_meV_per_magnetic_atom": -15.9}, {"order": "spins opposed in all of the Au–Au pairs at 4.81 Å and all at 7.79 Å", "energy_meV_per_magnetic_atom": -0.4}, {"order": "parallel spins", "energy_meV_per_magnetic_atom": 0}]}, "structure": {"cell": {"a": 7.992, "b": 5.337, "c": 15.568, "beta": 92.09}, "sites": [["Sr", "4e", 0, 0.0622, 0.25], ["Au", "4a", 0, 0, 0], ["Se", "8f", 0.1328, 0.4995, 0.1033], ["O", "8f", 0.0304, 0.2178, 0.6146], ["O", "8f", 0.0376, 0.2981, 0.4071], ["O", "8f", 0.1941, 0.4411, 0.2049]], "relaxed_in": "r²SCAN", "starting_structure": "a calculated one from the Open Quantum Materials Database"}, "ground_state": {"method": "r²SCAN", "program": "dft", "energy_above_hull_meV_per_atom": 89}, "notes_on_the_results": {"notes": ["By their coarse meshes of k-points, the list's energies can be several meV off.", "Spins are opposed in half of the Au–Au pairs at 4.80 Å and in all at 5.34 Å.", "This is the lowest state found from 11 collinear starts. The list's distances and energies, per Au, are from rougher runs with fewer k-points, on the structure relaxed from parallel spins. With the two compared states relaxed and with the full k-points, this state lies 18.3 meV per Au below parallel spins. The list leaves out further states, from −0.4 up.", "Without a U, the gap in r²SCAN of a compound with moments on an open d shell can be several times too narrow."]}}